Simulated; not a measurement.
{"formula": "BiOCl", "space_group": "P4/nmm", "property": "the gap and the moments in HISS, a hybrid with two range separations", "method": {"name": "a middle-range hybrid, starting from the crystal as relaxed in r²SCAN+rVV10", "program": "dft", "run_in": "HISS", "in_general": "HISS has exact exchange only at middle range (Lucero et al., 2012). Spin–orbit coupling and zero-point motion are left out. Allowing for those, in our tests it usually beat HSE06 in main-group semiconductors above 1.5 eV (tetrahedral ones mostly within 0.3), copper and silver halides, and wide-gap ionic crystals, though there it stays too narrow. Narrower gaps were too wide, and transition-metal oxides' by up to 3 eV. The DFT code gives the levels and the moments, and our own scripts find the band edges among them.", "caveats": ["Spin–orbit coupling, which is left out, may narrow this gap. In our tests on 266 insulators with bismuth, pooled over methods from PBE and r²SCAN to hybrids and G₀W₀, it took 0.45 eV off the gap in the median, and up to 1.7.", "The authors of HISS fitted its three parameters partly to the band gaps of a small set of solids, and this crystal may have been among them."]}, "notes": ["The DFT code calculated the crystal as relaxed in r²SCAN+rVV10, with no atom moved, in HISS, which has exact exchange only at middle range, on PBE: at most 36%, where two electrons are 0.8 Å apart, and none where they meet or are far apart."], "values": {"band_gap_by_HISS_in_eV": 4.09, "excess_of_the_least_direct_gap_over_the_band_gap_by_HISS_in_eV": 0.61}, "structure": {"origin_choice": 2, "cell": {"a": 3.887, "c": 7.377}, "sites": [["Bi", "2c", 0.25, 0.25, 0.17], ["O", "2a", 0.75, 0.25, 0], ["Cl", "2c", 0.25, 0.25, 0.6492]], "relaxed_in": "r²SCAN+rVV10", "starting_structure": "a measured one from the Crystallography Open Database"}, "notes_on_the_results": {"notes": ["Band gap (HISS): 4.09 eV, indirect, from a point near k = (0.41, 0, 0.48) to Z. The least direct gap is 4.70 eV, at Z. Spin–orbit coupling, which is left out, may narrow this gap. In our tests on 266 insulators with bismuth, pooled over methods from PBE and r²SCAN to hybrids and G₀W₀, it took 0.45 eV off the gap in the median, and up to 1.7. r²SCAN+rVV10's own gap is 2.98 eV, and its least direct gap is 3.42 eV. Here k is in the reciprocal axes of the conventional cell."]}, "run_times": {"this_calculation": ["HISS single point with band energies (6 atoms, 72 k-points, bands at 4 k-points): 25 s on 16 vCPUs (AMD EPYC)."]}}